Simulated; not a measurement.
{"formula": "Sc3ZrSb4", "space_group": "Cmmm", "property": "optical response and colour of a metal", "method": {"name": "r²SCAN+rVV10", "program": "dft", "known_error": "In our tests on 21 metals, its reflectance near 633 nm missed the measured one by 4 percentage points in the median, but by 19 to 28 in copper, TiN and AuAl₂, and in an earlier test by 38 in VN."}, "notes": ["The spectrum is that of independent particles, without local fields or spin–orbit coupling. The free electrons' damping isn't calculated, but taken as 0.1 eV. The transitions between bands are smeared by 0.1 eV, and their lifetimes, which would smooth peaks and dips, are left out.", "A reflectance is a flat surface's at normal incidence, and the colour is that of its mirror reflection in daylight. They and ε are means over polarisations. The film is free-standing and has that mean ε, and the sunlight is AM1.5G. The sphere is far smaller than the wavelength, and a value for a range is a mean over photon energy.", "The lowest plasmon is taken as the first energy at which ε₁ rises through zero with an ε₂ under 2, or under 5 if that zero is sharp. The strongest peak of energy loss can lie far higher. Over 8 eV ε₁ often grazes zero, so the plasmon can be many eV wide, and another zero could have counted. Its energy hasn't been tested against measurement."], "structure": {"cell": {"a": 8.275, "b": 11.688, "c": 4.126}, "sites": [["Sc", "2a", 0, 0, 0], ["Sc", "4f", 0.25, 0.25, 0.5], ["Zr", "2b", 0.5, 0, 0], ["Sb", "4h", 0.2491, 0, 0.5], ["Sb", "4i", 0, 0.2495, 0]], "relaxed_in": "r²SCAN+rVV10", "starting_structure": "a calculated one from the Alexandria database"}, "values": {"unscreened_plasma_energy_of_free_electrons_eV": 3.63, "least_unscreened_plasma_energy_over_polarisations_eV": 3.54, "polarisation_of_plasmon_and_onset": "none, as they are those of the mean ε", "lowest_plasmon_eV": 16.02, "interband_onset_eV": null, "reflectance_percent": {"450 nm": 43, "550 nm": 45, "633 nm": 44, "650 nm": 43}, "permittivity_at_633_nm": {"ε1": 9.8, "ε2": 15}, "interband_ε2": {"0.5 eV": 10, "0.75 eV": 12, "1 eV": 10, "1.25 eV": 12, "1.5 eV": 12, "2 eV": 16, "3 eV": 14, "5 eV": 7.8}, "colour_CIELAB": {"L*": 72, "a*": 0, "b*": 1, "C*": 1}, "sunlight_absorbed_by_an_opaque_piece_percent": 56, "daylight_through_a_10_nm_film_percent": 28, "width_of_hyperbolic_range_eV": 0.0, "absorption_of_a_small_sphere_in_water_um2_per_um3": {"400 to 700 nm": 13, "700 to 1350 nm": 6.1}, "mean_interband_ε2_from_800_to_2500_nm": 11}, "ground_state": {"method": "r²SCAN+rVV10", "program": "dft", "energy_above_hull_meV_per_atom": 18, "magnetic_order": "none"}, "notes_on_the_results": {"notes": ["The free electrons' plasma energy is 3.63 eV (3.5 along a, 3.7 along b and 3.7 along c). The mean ε₁ first rises through zero at 0.88 eV, but with an ε₂ of 13 that is too damped to count as a plasmon. The lowest zero that is sharp, or has little loss, is the plasmon at 16.02 eV.", "Up to 8 eV, the mean ε₂ of the transitions between bands has local peaks of 16 at 2.1 eV and 7.6 at 6.3 eV. It is already over 1 at 0.3 eV, the lowest energy that is looked at, so no onset is given. A clear window, in which it stays under 1 just above the plasmon, is looked for only where the plasmon lies under 5 eV.", "Between 0.5 and 5 eV, a small sphere of it in water absorbs with its most prominent peak at 0.92 eV, where its cross-section for each volume is 6.9 μm² per μm³ and ε is 1.1 + 12i for the polarisation that absorbs most. By 5 eV that cross-section has risen further, to 67. The sphere's plasmon needs ε₁ near −3.5 and a small ε₂.", "From 6.11 eV to 6.20 eV, ε₁ is negative for one polarisation and positive for another. But to count as hyperbolic it has to be larger in size than ε₂ in both, and no such range is 0.05 eV wide. Within that stretch it comes nearest at 6.16 eV, where ε is 0.26 + 7.4i along a, −0.22 + 7.2i along b and 0.02 + 7.2i along c."]}, "run_times": {"this_property": ["r²SCAN+rVV10 single point with independent-particle optics (8 atoms, 324 k-points, 130 bands, k·p interpolation between the k-points): 2.1 min on 4 vCPUs (AMD EPYC)."]}}